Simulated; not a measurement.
{"formula": "BaCu3O4", "space_group": "Cmmm", "property": "surface energy and band edges", "of": {"face": "(0 2 1)", "termination": "half a plane of Cu, with 2 O at 0.82 Å beneath it as cut"}, "method": {"name": "r²SCAN on a slab", "program": "dft"}, "notes": ["The cut leaves half of one plane on each side, and a face that ends in a whole plane can have very different values.", "The cut breaks 10.7 Ba–O (2.81 Å) and 5.4 Cu–O (1.94 Å) bonds per nm², for the two new faces together.", "The slab is bare and stoichiometric. A learned potential (PET-OMat) chose its cut and starting positions, from which r²SCAN relaxed it, with its middle held.", "The remaining notes are on the crystal's structure and ground state.", "r²SCAN can choose the wrong magnetic order, or give one to a crystal that really has none."], "caution": "Some of these results are doubtful; see the notes after them.", "values": {"surface_energy_J_per_m2": null, "ionisation_energy_eV": null, "electron_affinity_eV": null}, "structure": {"cell": {"a": 5.508, "b": 10.973, "c": 3.955}, "sites": [["Ba", "2a", 0, 0, 0], ["Cu", "2c", 0.5, 0, 0.5], ["Cu", "4j", 0, 0.2472, 0.5], ["O", "8q", 0.2425, 0.3721, 0.5]], "relaxed_in": "r²SCAN", "starting_structure": "a calculated one from the Materials Project", "slab": {"atoms": 96, "thickness_A": 19.3, "surface_cell": {"a": 5.51, "b": 13.53, "gamma": 90.0}}}, "ground_state": {"method": "r²SCAN", "program": "dft", "energy_above_hull_meV_per_atom": 11, "magnetic_order": "antiferromagnetic"}, "notes_on_the_results": {"notes": ["The slab, or the cell that it's set against, may not have kept the crystal's state of spins and orbitals, since the slab has under a quarter of that cell's gap. So its figures are unreliable, and none is given as a value.", "The remaining notes are on the crystal's structure and ground state.", "Learned potentials relaxed some other structures of this formula and put them higher, and DFT didn't calculate them, so one may still be lower.", "Without a U, the gap in r²SCAN of a compound with moments on an open d shell can be several times too narrow."], "on_the_method": {"known_error": "None applies, since it gives no value."}}, "run_times": {"this_property": ["The learned potential PET-OMat, first guess at the structure, which DFT may not use (16 atoms): 13 s on 4 vCPUs (AMD EPYC).", "The learned potential PET-OMat, screening and relaxations of candidate slabs, 4 runs: from 59 s (at most 96 atoms, 1 face) to 9.0 min (at most 96 atoms, 13 faces) on 16 vCPUs, summing to 15 min.", "r²SCAN relaxation in a fixed cell, 7 runs (spin-polarised, cell with vacuum): from 9.4 min (64 atoms, 8 k-points, 5 steps) to 3.1 h (96 atoms, 21 k-points, 5 steps) on 16 vCPUs, summing to 6.3 h.", "r²SCAN single point, 13 runs (spin-polarised): from 19 s (16 atoms, 165 k-points) to 93 min (64 atoms, 40 k-points, cell with vacuum) on 16 vCPUs, summing to 3.2 h.", "r²SCAN single point, 2 runs (96 atoms, 40 k-points, spin-polarised, cell with vacuum): 41 to 52 min each on 32 vCPUs.", "r²SCAN single point with band energies, 2 runs (96 atoms, 15 k-points, bands at 17 k-points, spin-polarised, cell with vacuum): 15 to 58 min each on 16 vCPUs (AMD EPYC).", "r²SCAN single point with band energies, 2 runs (16 atoms, bands at 1 k-point, spin-polarised): 14 s (45 k-points) and 23 s (108 k-points) on 4 vCPUs (AMD EPYC).", "HSE06 single point with band energies (16 atoms, 45 k-points, bands at 9 k-points, spin-polarised): 6.8 min on 16 vCPUs (AMD EPYC).", "HSE06 single point, 2 runs (64 atoms, 6 k-points, spin-polarised, cell with vacuum): 94 min to 1.8 h each on 32 vCPUs (Intel Xeon).", "HSE06 single point, unfinished (64 atoms, 8 k-points, spin-polarised, cell with vacuum): 5.0 h on 32 vCPUs (AMD EPYC).", "Together these used 497 vCPU-hours.", "These runs were for 4 cuts of its faces together."]}}